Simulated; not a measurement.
{"formula": "In3Te", "space_group": "Imma", "property": "orbital make-up of the electronic states", "method": {"name": "r²SCAN+rVV10, with Löwdin's projections of the states", "program": "our DFT code", "known_error": "In our tests on 61 crystals, our DFT code and VASP agreed within 0.05 eV on a centre and 1 point on a share nine times in ten, but another choice of orbitals often changes a share by 10 to 60% of itself, and typically moves a centre by 0.1 eV, or by 0.3 for an early metal's d and 0.7 for a metal's p."}, "notes": ["Our DFT code projects the states on free atoms' orbitals, made orthogonal by Löwdin's method, and our own script averages over energy, so counts and shares are approximate.", "A shell's centre is the mean energy of the middle 80% of its filled states, over all its element's atoms, and its marks are the means around their 10% and 90% points. Its count includes its share of the bonds, so a formally empty shell has one too.", "Energies are from the Fermi level, and states are counted down to −17 eV. A shell may have gaps between its marks, so its centre is a mean and needn't be a level. Weight in a distant band can pull a mark far out, and the centre too.", "Densities of states are of both spins, and are converged to about 5%, except beside narrow peaks and in dips. Those at the Fermi level are averaged over about 0.1 eV, so beside a steep edge they take in its tail.", "The rest of the states lies in shells that aren't named, such as most elements' outer s, or in no orbital, as between the atoms.", "These states are calculated without spin–orbit coupling, which would split In 5p and Te 5p."], "caution": "The crystal's structure or ground state is in some doubt; see the notes after the results.", "structure": {"cell": {"a": 8.324, "b": 8.37, "c": 6.52}, "sites": [["In", "4e", 0, 0.25, 0.0958], ["In", "8g", 0.25, 0.0135, 0.25], ["Te", "4e", 0, 0.25, 0.6383]], "relaxed_in": "r²SCAN+rVV10", "starting_structure": "a calculated one from the Alexandria database"}, "values": {"filled_shells": {"In 5s": {"electrons_per_atom": 1.3, "centre_eV": -5.02, "lower_mark_eV": -8.0, "upper_mark_eV": -1.4}, "In 5p": {"electrons_per_atom": 1.7, "centre_eV": null, "lower_mark_eV": null, "upper_mark_eV": -0.7}, "Te 5s": {"electrons_per_atom": 1.7, "centre_eV": -11.6, "lower_mark_eV": -12.4, "upper_mark_eV": -6.3}, "Te 5p": {"electrons_per_atom": 4.2, "centre_eV": -3.29, "lower_mark_eV": -6.3, "upper_mark_eV": -1.5}}, "states_at_the_fermi_level_per_eV_per_atom": 0.36, "mean_states_per_eV_per_atom_in_ranges_from_the_fermi_level": {"−1.5 to 0 eV": 0.31, "−0.3 to 0 eV": 0.32, "0 to 0.3 eV": 0.42, "0 to 1.5 eV": 0.44}, "shares_at_the_fermi_level_percent": {"In 5p": 63, "In 5s": 21, "Te 5p": 11, "Te 5s": 3, "the rest": 2}, "states_at_the_fermi_level_per_eV_per_atom_of_its_element": {"In 5s": 0.099, "In 5p": 0.3, "Te 5s": 0.037, "Te 5p": 0.16}}, "ground_state": {"method": "r²SCAN+rVV10", "program": "our DFT code", "energy_above_hull_meV_per_atom": 54, "magnetic_order": "none"}, "notes_on_the_results": {"notes": ["Part of In 5p lies far down, among the s bands, which pull its lower mark down to −9.6 eV, and can pull its centre too, which comes out at −3.78 eV, so neither is given as a value.", "Within 1.5 eV of the Fermi level the density of states, per eV and atom and averaged over about 0.1 eV, is highest (0.54) at the upper end of that range. Within 1.5 eV of the Fermi level it is lowest (0.23) at −1.20 eV.", "The remaining notes are on the crystal's structure and ground state.", "The crystal's relaxation moved far from the starting structure.", "The crystal's relaxation began in space group Pnma with 16 atoms in the primitive cell, and ended within 0.03 Å of the higher symmetry of space group Imma."]}, "run_times": {"this_property": ["Our DFT code, r²SCAN+rVV10 single point with density of states (8 atoms, 7×7×7 k-mesh, 13×13×13 k-mesh for the density of states): 30 s on 16 vCPUs (AMD EPYC)."]}}